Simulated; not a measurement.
{"formula": "Mg3HgTe4", "space_group": "P-43m", "property": "quasiparticle band gap", "method": {"name": "G₀W₀ from r²SCAN, without phonons or spin–orbit coupling, but for the values that name the coupling", "program": "dft", "known_error": "In our tests on 16 semiconductors with heavy atoms, none an oxide, G₀W₀ from r²SCAN missed the measured band gap by 0.2 eV on average without spin–orbit coupling, and by 0.13 with it."}, "notes": ["For the gap with spin–orbit coupling, each band edge is moved as the coupling moves it in r²SCAN.", "The DFT code gives the quasiparticle levels, and our own scripts extrapolate them in plane waves and k-points and interpolate them onto a denser mesh of k-points."], "values": {"band_gap_eV": 2.49, "gap_type": "direct", "valence_top_at": "Γ", "conduction_bottom_at": "Γ", "least_direct_gap_eV": 2.49, "numerical_error_eV": 0.07, "quasiparticle_weight_at_valence_top": 0.77, "quasiparticle_weight_at_conduction_bottom": 0.79, "gap_between_the_same_states_in_r²SCAN_eV": 1.59, "gap_between_the_same_states_with_bare_exchange_eV": 6.9, "band_gap_with_spin_orbit_eV": 2.24, "least_direct_gap_with_spin_orbit_eV": 2.24}, "structure": {"cell": {"a": 6.459}, "sites": [["Mg", "3c", 0, 0.5, 0.5], ["Hg", "1a", 0, 0, 0], ["Te", "4e", 0.2538, 0.2538, 0.2538]], "relaxed_in": "r²SCAN+rVV10", "starting_structure": "a calculated one, made by putting other elements into a structure from the Materials Project or the Crystallography Open Database and relaxing it with the learned potential PET-OMat"}, "ground_state": {"method": "r²SCAN+rVV10", "program": "dft", "energy_above_hull_meV_per_atom": 10, "band_gap_eV": 1.56, "band_gap_with_spin_orbit_eV": 1.32, "magnetic_order": "none"}, "notes_on_the_results": {"notes": ["G₀W₀ starts from r²SCAN without rVV10, whose gap on this structure is 1.59 eV.", "On 32 k-points, with the screening and the empty bands cut off at 100 eV, G₀W₀'s gap is an unconverged 2.39 eV. Extrapolating the mesh, from 16 and 32 points, changes that by +0.06 eV. Extrapolating the basis, by runs with harder PAW files and cutoffs of up to 260 eV on a coarser mesh, and by a remainder that is fitted to higher cutoffs in small cells, changes it by +0.04 eV. The numerical error is about ±0.07 eV, mostly from the basis."]}, "run_times": {"this_property": ["G₀W₀@r²SCAN quasiparticle energies with their ground state, 5 runs (8 atoms): from 8 s (2 k-points, 669 bands, 100 eV screening cutoff) to 37 s (32 k-points, 669 bands, 100 eV screening cutoff) on 4 vCPUs (AMD EPYC), summing to 1.7 min.", "G₀W₀@r²SCAN quasiparticle energies with their ground state (8 atoms, 2 k-points, 2,622 bands, 260 eV screening cutoff): 31 s on 16 vCPUs (AMD EPYC).", "r²SCAN single point, 2 runs (8 atoms): 6 s (128 k-points) and 9 s (32 k-points) on 4 vCPUs (AMD EPYC).", "r²SCAN single point with band energies, 2 runs (8 atoms, 32 k-points): 5 s (bands at 4 k-points) and 6 s (bands at 19 k-points) on 4 vCPUs (AMD EPYC 9R45).", "r²SCAN+SOC single point with band energies (8 atoms, 32 k-points, with a search for the band edges over many further k-points): 6 s on 16 vCPUs (AMD EPYC).", "Together these used 19 vCPU-minutes."]}}